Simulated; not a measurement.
{"formula": "RbK2Zn2F7", "space_group": "I4/mmm", "property": "refractive index and optical absorption", "method": {"name": "r²SCAN by independent particles, moved to HSE06's gap, without excitons, local fields, phonons or spin–orbit coupling", "program": "dft", "known_error": "In our tests on 54 crystals with direct gaps over 1.2 eV, it missed the refractive index measured below the gap by 3% on average, while Abbe numbers were about a quarter too high, and absorption near the edge was often only half the measured."}, "notes": ["The onsets rest on HSE06's gap, which is too narrow in such halides, and leave out excitons, which lower a real edge and so take back part of that error. In our tests on five, that gap lay from 1.5 eV under the measured edge of absorption to 0.3 above it.", "Coordinates of k are in the reciprocal axes of the conventional cell.", "The remaining notes are on the crystal's structure and ground state.", "The gap of a halide in r²SCAN is typically 25 to 35% too narrow, by our tests."], "structure": {"cell": {"a": 4.079, "c": 21.226}, "sites": [["Rb", "2a", 0, 0, 0], ["K", "4e", 0, 0, 0.1851], ["Zn", "4e", 0, 0, 0.4023], ["F", "2b", 0, 0, 0.5], ["F", "4e", 0, 0, 0.308], ["F", "8g", 0, 0.5, 0.0975]], "relaxed_in": "r²SCAN", "starting_structure": "a calculated one, made by putting other elements into a structure from the Materials Project or the Crystallography Open Database and relaxing it with the learned potential PET-OMat"}, "values": {"refractive_index_at_long_wavelengths": 1.47, "electronic_permittivity": 2.15, "refractive_index_at_589_nm": 1.47, "birefringence_at_long_wavelengths": 0.001, "birefringence_at_589_nm": 0.001, "abbe_number": 95, "onset_of_direct_absorption_at_1_per_μm_eV": 8.03, "onset_above_band_gap_eV": 1.37, "onset_of_direct_absorption_at_10_per_μm_eV": 8.35, "direct_absorption_at_589_nm_per_μm": 0, "efficiency_of_an_ideal_solar_cell_0.5_μm_thick_by_direct_absorption_percent": 0.0}, "ground_state": {"method": "r²SCAN", "program": "dft", "energy_above_hull_meV_per_atom": 3, "magnetic_order": "none"}, "notes_on_the_results": {"notes": ["Every transition is moved up by 1.54 eV, which makes the least direct gap 7.84 eV, as in HSE06. The band gap in HSE06 is 6.66 eV, and without phonons nothing is absorbed between the two.", "The transition across r²SCAN's least direct gap, at a point near k = (0.06, 0, 0), is weak: its Kane energy 2|p|²/m is 0.11 eV, as a mean over polarisations (0.00 across c and 0.34 along c). The first transition at that point whose mean Kane energy is 1 eV or more lies 0.41 eV higher.", "Some polarisation reaches 1 per μm at 7.98 eV, and at 8.08 eV all of them do, a spread of 0.10 eV. By axis, it is first reached at 7.98 eV across c and 8.08 eV along c.", "Up to 15 eV, the mean ε₂, smoothed by 0.1 eV, has peaks of 1.2 at 10.5 eV, 1.2 at 12.1 eV and 1.6 at 13.6 eV."]}, "run_times": {"this_property": ["HSE06 single point with band energies (12 atoms, 49 k-points, bands at 5 k-points): 11 s on 16 vCPUs (AMD EPYC).", "r²SCAN single point with independent-particle optics (12 atoms, 100 k-points, 50-point k-mesh for the optics, 91 bands, k·p interpolation between the k-points): 49 s on 4 vCPUs (Intel Xeon).", "r²SCAN single point with independent-particle optics (12 atoms, 100 k-points, 1 k-point for the optics, 26 empty bands): 14 s on 4 vCPUs (Intel Xeon).", "Together these used 7.1 vCPU-minutes."]}}